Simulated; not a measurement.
{"subject": "A step of wet etching: the Si–Si bond of Si(SiH₃)₂(OH)–SiH₃, attacked in water by OH⁻, with 3 further water molecules", "context": "The cluster is a free molecule that stands for one site of silicon, with no lattice to hold it. The etchant is met in TMAH, KOH and ammonia baths. Clusters and etchants are crossed systematically, so this needn't be a workable etch, and one step's rate isn't a film's etch rate.", "cluster_smiles": "O[Si:1]([SiH3])([SiH3])[SiH3:2]", "etchant_smiles": "[OH-:3]", "numbered_atoms": "1 is the centre, 2 leaves it, and 3 or an atom like it attacks. Protons on N, O, S and halogens are free to move, so the names are of the starting forms.", "total_charge": -1, "method": {"search": "A learned potential (OrbMol-v2), with a correction for the solvent that we fitted to DFT, searched at random for the complexes, intermediates and saddles, with protons passing directly or by way of the other molecules. It kept only paths on which the named etchant breaks the named bond, though a water may bind the centre too, and which leave the cluster's other bonds whole. So an attack by another of the molecules, on another bond or on a capping group may be faster. Most of that search ran on a quicker network that we taught to copy the potential, which then refined the lowest. All structures are closed shells, so no path by way of radicals, or of the solid's own electrons and holes, was searched.", "structures_and_vibrations": "B3LYP-D4 in PySCF, in a C-PCM continuum of water with SMD's radii (but at least 2 Å for metals), then converged the lowest candidates, followed each saddle downhill to both its ends by relaxations in short steps, and gave the vibrations, by differences of its forces. Its basis is def2-SVP on H to F, and def2-TZVP on heavier atoms without the main groups' f functions, with diffuse functions on N, chalcogens and halogens. Every structure, vibration and energy here is from DFT or beyond. ", "energies": "Final energies are single points by PySCF, in the def2-TZVPD basis with density fitting, in SMD's continuum of water at 25 °C, with SMD18's radii for Br and I and at least 2 Å for each metal. Elements past Kr have def2's scalar-relativistic core potentials, and there is no other relativity, no spin–orbit coupling and no counterpoise correction. The second continuum is C-PCM, with 1.2 times the van der Waals radii (1.32 Å for H, and at least 2.4 Å for metals) and no surface tensions. The values in a vacuum are on the same structures. There most ions with two or more negative charges don't bind their last electrons, which only the basis holds in. CCSD(T) is a composite estimate of its basis limit in a vacuum, with ωB97M-V's solvation energy added: Hartree–Fock in quadruple zeta, MP2's correlation extrapolated from triple and quadruple zeta (both by PySCF), and Psi4's DLPNO-CCSD(T) less its local MP2 in triple zeta, with its normal cut-offs, but for a tight one on pairs and looser ones on triples. The bases are jun-cc-pV(n+d)Z for H, B to F and Al to Cl, cc-pwCVnZ for the d block, and aug-cc-pwCVnZ less its highest diffuse shell for the heavier p block, with core potentials from Cu on. The d block's outer cores and the heavier p block's d shells are correlated, and other cores are frozen. On 14 small reactions of ours, the local approximation was 0.014 eV (0.6% of their mean size) from canonical CCSD(T) on average, and at most 0.04 eV (3%), and bound every complex a little too weakly.", "charges_and_bond_orders": "Charges, Wiberg's bond orders (both in intrinsic atomic orbitals) and frontier levels are ωB97M-V's in SMD. Atoms are numbered by their lines in that point's own structure, and angles are in degrees.", "free_energies": "A free energy adds to each method's energy the zero-point and thermal terms of a rigid rotor and harmonic oscillator, with Grimme's free-rotor entropy for soft modes, at 1 mol/L. Each state is the lowest arrangement that was found for it, with no symmetry number or entropy of conformers, so values are for one bond. Changes of conformer and of hydrogen bonds, the moves of protons away from an intermediate's centre or within the reactants' and products' complexes, and a metal's uptake of water are all taken to be fast.", "barriers_and_rates": "The barrier is the largest rise in free energy along the path, from the separate reactants, their complex, or any intermediate that is reached before that rise's top. B3LYP-D4, with estimated thermal terms, judges which minima off the path are so reached. But where such a minimum seemed deep enough to raise the barrier, and its way in lay within about 30 kJ/mol of that top, ωB97M-V at 25 °C settles it for all methods. Every method's barrier is along the path that is lowest by ωB97M-V, which needn't be its own lowest. Rates are Eyring's, with no tunnelling or recrossing. The continuum is that of pure water at 25 °C at every temperature, which is a rough stand-in for a hot or concentrated bath, and its own entropy is counted in the energy. Bringing molecules together costs a gas's entropy here, so a barrier from the separate reactants probably grows too fast with temperature, by roughly 15 kJ/mol in 100 K, and these rates give no reliable activation energy."}, "known_errors": "These calculations missed their check against measurements, in every method. On 31 measured rates of molecules in water, ωB97M-V's barriers are 13 kJ/mol (17%) off on average, which is over a hundredfold in rate. It orders 49 of 53 clearly different pairs of molecules' rates rightly, but its differences are about as far off as the measured ones are large. Against 19 etch rates of Si, Ge and their compounds, each taken as one site's barrier, it's 27 kJ/mol (30%) off, and orders only 16 of 21 clear pairs rightly, so it doesn't predict selectivities. Its 22 activation energies are 30 kJ/mol (51%) too low on average. No molecule tested an oxidation, fluoride's attack on Si, or any bond of Si or Ge but Si–O, and nothing tested HfO₂, ZrO₂, a low-k film or any III–V compound but AlN. For Si–Si and Si–H bonds, ωB97M-V's barriers are 4 kJ/mol (5%) off on average against five etch rates of silicon, in baths with no oxidant. Water's own path also runs in such a bath, so a barrier above water's doesn't mean that this etchant slows the step. In our own tests, three new searches in place of the one, with an earlier and less thorough way of following them up, moved 102 barriers by 4 kJ/mol (6%) on average, 13 of them by over 10, and by at most 26. Converging and vibrating the structures again in a triple-zeta basis on every atom moved 21 smaller cases' barriers by 1.2 kJ/mol (1.4%) on average, and by at most 4. The forces leave out the grid's response. Adding it, on a finer grid, moved 34 structures' free energies by 0.3 kJ/mol on average (0.4% of a typical barrier), and by at most 3.", "separate_reactants": {"about": "The zero of every level is the cluster alone at 1 mol/L, and the etchant together with its waters at 1 mol/L, each in the continuum.", "cluster": {"centre": "Si2", "centre's_charge": 0.52, "centre's_neighbours": [{"atoms": "Si2–Si5", "group": "SiH₃, which leaves", "length_ang": 2.355, "bond_order": 0.95, "charge": 0.36}, {"atoms": "Si2–O1", "group": "OH", "length_ang": 1.682, "bond_order": 0.74, "charge": -0.9, "hydrogen_bonds_accepted": 0, "angle_from_the_leaving_atom": 111}, {"atoms": "Si2–Si3", "group": "SiH₃", "length_ang": 2.348, "bond_order": 0.97, "charge": 0.39, "angle_from_the_leaving_atom": 110}, {"atoms": "Si2–Si4", "group": "SiH₃", "length_ang": 2.355, "bond_order": 0.95, "charge": 0.36, "angle_from_the_leaving_atom": 109}], "highest_filled_eV": -9.275, "lowest_empty_eV": 0.667}, "etchant_with_its_waters": {"molecules": "OH⁻ + 3 H₂O", "highest_filled_eV": -9.85}}, "mechanism": "associative: the centre takes a new group, and the bond breaks afterwards", "lowest_path_found": [{"point": "the reactants' complex", "molecules": "Si₄H₉O⁻ + 4 H₂O", "free_energy_at_25_C_kJ_per_mol": {"ωB97M-V": -15.3, "PBE0-D3(BJ)": -17.2, "r²SCAN-D4": -21.0, "LC-ωPBE-D3(BJ)": -11.1, "CCSD(T)": -18.9, "ωB97M-V in C-PCM": -19.6}, "energy_without_thermal_terms_by_ωB97M-V_kJ_per_mol": -79.1, "centre": "Si2", "centre's_charge": 0.57, "centre's_neighbours": [{"atoms": "Si2–Si5", "group": "SiH₃, which leaves", "length_ang": 2.361, "bond_order": 0.93, "charge": 0.31}, {"atoms": "Si2–O1", "group": "O", "length_ang": 1.623, "bond_order": 0.89, "charge": -1.01, "hydrogen_bonds_accepted": 3, "angle_from_the_leaving_atom": 113}, {"atoms": "Si2–Si3", "group": "SiH₃", "length_ang": 2.361, "bond_order": 0.93, "charge": 0.32, "angle_from_the_leaving_atom": 106}, {"atoms": "Si2–Si4", "group": "SiH₃", "length_ang": 2.361, "bond_order": 0.93, "charge": 0.32, "angle_from_the_leaving_atom": 106}]}, {"point": "saddle 1", "what": "Between the two ends of its descents, Si2–O9 forms and H26 moves from O9 to O8.", "unstable_mode_per_cm": "612i", "that_mode_mostly_changes": ["O8–H26", "O9–H26"], "free_energy_at_25_C_kJ_per_mol": {"ωB97M-V": 33.7, "PBE0-D3(BJ)": 39.4, "r²SCAN-D4": 32.1, "LC-ωPBE-D3(BJ)": 39.2, "CCSD(T)": 42.9, "ωB97M-V in C-PCM": 32.9}, "energy_without_thermal_terms_by_ωB97M-V_kJ_per_mol": -28.8, "centre": "Si2", "centre's_charge": 0.52, "centre's_neighbours": [{"atoms": "Si2–Si5", "group": "SiH₃, which leaves", "length_ang": 2.347, "bond_order": 0.96, "charge": 0.37}, {"atoms": "Si2–O1", "group": "OH", "length_ang": 1.706, "bond_order": 0.68, "charge": -0.93, "hydrogen_bonds_accepted": 0, "angle_from_the_leaving_atom": 108}, {"atoms": "Si2–Si3", "group": "SiH₃", "length_ang": 2.348, "bond_order": 0.96, "charge": 0.37, "angle_from_the_leaving_atom": 112}, {"atoms": "Si2–Si4", "group": "SiH₃", "length_ang": 2.345, "bond_order": 0.97, "charge": 0.39, "angle_from_the_leaving_atom": 113}, {"atoms": "Si2–O9", "group": "OH₂", "length_ang": 2.717, "bond_order": 0.09, "charge": -0.82, "hydrogen_bonds_accepted": 1, "angle_from_the_leaving_atom": 73}], "other_changing_bonds": [{"atoms": "O8–H26", "length_ang": 1.274, "bond_order": 0.39}, {"atoms": "O9–H26", "length_ang": 1.161, "bond_order": 0.48}]}, {"point": "intermediate 1", "what": "an adduct", "molecules": "Si₄H₁₁O₂⁻ + 3 H₂O", "free_energy_at_25_C_kJ_per_mol": {"ωB97M-V": 9.5, "PBE0-D3(BJ)": 16.0, "r²SCAN-D4": 9.8, "LC-ωPBE-D3(BJ)": 24.0, "CCSD(T)": 16.6, "ωB97M-V in C-PCM": 3.2}, "energy_without_thermal_terms_by_ωB97M-V_kJ_per_mol": -66.3, "centre": "Si2", "centre's_charge": 0.78, "centre's_neighbours": [{"atoms": "Si2–Si5", "group": "SiH₃, which leaves", "length_ang": 2.5, "bond_order": 0.74, "charge": 0.15}, {"atoms": "Si2–O1", "group": "OH", "length_ang": 1.7, "bond_order": 0.68, "charge": -0.92, "hydrogen_bonds_accepted": 0, "angle_from_the_leaving_atom": 85}, {"atoms": "Si2–Si3", "group": "SiH₃", "length_ang": 2.36, "bond_order": 0.91, "charge": 0.28, "angle_from_the_leaving_atom": 90}, {"atoms": "Si2–Si4", "group": "SiH₃", "length_ang": 2.36, "bond_order": 0.91, "charge": 0.28, "angle_from_the_leaving_atom": 90}, {"atoms": "Si2–O6", "group": "OH", "length_ang": 1.852, "bond_order": 0.43, "charge": -0.86, "hydrogen_bonds_accepted": 2, "angle_from_the_leaving_atom": 173}]}, {"point": "saddle 2", "what": "Between the two ends of its descents, Si2–Si5 breaks.", "unstable_mode_per_cm": "35i", "that_mode_mostly_changes": ["Si2–Si5"], "free_energy_at_25_C_kJ_per_mol": {"ωB97M-V": 24.7, "PBE0-D3(BJ)": 37.6, "r²SCAN-D4": 33.0, "LC-ωPBE-D3(BJ)": 48.6, "CCSD(T)": 31.7, "ωB97M-V in C-PCM": 20.1}, "energy_without_thermal_terms_by_ωB97M-V_kJ_per_mol": -43.7, "centre": "Si2", "centre's_charge": 1.06, "centre's_neighbours": [{"atoms": "Si2–Si5", "group": "SiH₃, which leaves", "length_ang": 3.716, "bond_order": 0.07, "charge": -0.28}, {"atoms": "Si2–O1", "group": "OH", "length_ang": 1.686, "bond_order": 0.7, "charge": -0.85, "hydrogen_bonds_accepted": 2, "angle_from_the_leaving_atom": 163}, {"atoms": "Si2–Si3", "group": "SiH₃", "length_ang": 2.362, "bond_order": 0.92, "charge": 0.3, "angle_from_the_leaving_atom": 82}, {"atoms": "Si2–Si4", "group": "SiH₃", "length_ang": 2.359, "bond_order": 0.92, "charge": 0.32, "angle_from_the_leaving_atom": 76}, {"atoms": "Si2–O6", "group": "OH", "length_ang": 1.662, "bond_order": 0.73, "charge": -0.9, "hydrogen_bonds_accepted": 1, "angle_from_the_leaving_atom": 63}]}, {"point": "intermediate 2", "what": "an intermediate with the bond broken and a new group on the centre", "molecules": "Si₃H₈O₂ + SiH₃⁻ + 3 H₂O", "free_energy_at_25_C_kJ_per_mol": {"ωB97M-V": 2.1, "PBE0-D3(BJ)": 10.4, "r²SCAN-D4": 4.8, "LC-ωPBE-D3(BJ)": 24.7, "CCSD(T)": 11.6, "ωB97M-V in C-PCM": -5.6}, "energy_without_thermal_terms_by_ωB97M-V_kJ_per_mol": -66.9, "centre": "Si2", "centre's_charge": 1.06, "centre's_neighbours": [{"atoms": "Si2–Si5", "group": "SiH₃, which leaves", "length_ang": 4.165, "bond_order": 0, "charge": -0.24}, {"atoms": "Si2–O1", "group": "OH", "length_ang": 1.655, "bond_order": 0.77, "charge": -0.93, "hydrogen_bonds_accepted": 0, "angle_from_the_leaving_atom": 116}, {"atoms": "Si2–Si3", "group": "SiH₃", "length_ang": 2.349, "bond_order": 0.94, "charge": 0.34, "angle_from_the_leaving_atom": 137}, {"atoms": "Si2–Si4", "group": "SiH₃", "length_ang": 2.361, "bond_order": 0.92, "charge": 0.28, "angle_from_the_leaving_atom": 66}, {"atoms": "Si2–O6", "group": "OH", "length_ang": 1.662, "bond_order": 0.75, "charge": -0.91, "hydrogen_bonds_accepted": 1, "angle_from_the_leaving_atom": 46}]}, {"point": "saddle 3", "what": "Between the two ends of its descents, H20 moves from O6 to Si5.", "unstable_mode_per_cm": "1028i", "that_mode_mostly_changes": ["O6–H20", "Si5–H20"], "free_energy_at_25_C_kJ_per_mol": {"ωB97M-V": 3.6, "PBE0-D3(BJ)": 7.8, "r²SCAN-D4": -4.0, "LC-ωPBE-D3(BJ)": 22.4, "CCSD(T)": 12.4, "ωB97M-V in C-PCM": -3.3}, "energy_without_thermal_terms_by_ωB97M-V_kJ_per_mol": -53.6, "centre": "Si2", "centre's_charge": 1.07, "centre's_neighbours": [{"atoms": "Si2–Si5", "group": "SiH₃, which leaves", "length_ang": 4.062, "bond_order": 0, "charge": -0.03}, {"atoms": "Si2–O1", "group": "OH", "length_ang": 1.663, "bond_order": 0.75, "charge": -0.94, "hydrogen_bonds_accepted": 0, "angle_from_the_leaving_atom": 118}, {"atoms": "Si2–Si3", "group": "SiH₃", "length_ang": 2.352, "bond_order": 0.93, "charge": 0.32, "angle_from_the_leaving_atom": 136}, {"atoms": "Si2–Si4", "group": "SiH₃", "length_ang": 2.367, "bond_order": 0.9, "charge": 0.26, "angle_from_the_leaving_atom": 68}, {"atoms": "Si2–O6", "group": "OH", "length_ang": 1.637, "bond_order": 0.82, "charge": -0.97, "hydrogen_bonds_accepted": 1, "angle_from_the_leaving_atom": 43}], "other_changing_bonds": [{"atoms": "Si5–H20", "length_ang": 1.872, "bond_order": 0.51}, {"atoms": "O6–H20", "length_ang": 1.206, "bond_order": 0.42}]}, {"point": "the products' complex", "molecules": "Si₃H₇O₂⁻ + SiH₄ + 3 H₂O", "free_energy_at_25_C_kJ_per_mol": {"ωB97M-V": -96.6, "PBE0-D3(BJ)": -73.5, "r²SCAN-D4": -90.8, "LC-ωPBE-D3(BJ)": -78.9, "CCSD(T)": -91.4, "ωB97M-V in C-PCM": -98.6}, "energy_without_thermal_terms_by_ωB97M-V_kJ_per_mol": -156.3, "centre": "Si2", "centre's_charge": 1.09, "centre's_neighbours": [{"atoms": "Si2–Si5", "group": "SiH₄, which leaves", "length_ang": 4.202, "bond_order": 0, "charge": 0.57}, {"atoms": "Si2–O1", "group": "OH", "length_ang": 1.675, "bond_order": 0.71, "charge": -0.93, "hydrogen_bonds_accepted": 0}, {"atoms": "Si2–Si3", "group": "SiH₃", "length_ang": 2.365, "bond_order": 0.91, "charge": 0.29}, {"atoms": "Si2–Si4", "group": "SiH₃", "length_ang": 2.371, "bond_order": 0.88, "charge": 0.26}, {"atoms": "Si2–O8", "group": "O", "length_ang": 1.604, "bond_order": 0.95, "charge": -1.07, "hydrogen_bonds_accepted": 2}]}], "barrier": {"at_25_C_kJ_per_mol": {"ωB97M-V": 49.0, "PBE0-D3(BJ)": 56.6, "r²SCAN-D4": 54.0, "LC-ωPBE-D3(BJ)": 59.7, "CCSD(T)": 61.8, "ωB97M-V in C-PCM": 52.5}, "range_over_the_methods_kJ_per_mol": 12.8, "that_range_as_percent_of_ωB97M-V's_barrier": 26, "by_ωB97M-V_it_runs": "from the reactants' complex to saddle 1", "its_parts_by_ωB97M-V_kJ_per_mol": {"energy_in_a_vacuum": 71.1, "the_continuum": -20.8, "zero_point_energy": -9.0, "thermal_enthalpy": -4.6, "minus_T_times_entropy": 12.2}, "the_same_rise_by_the_structures'_B3LYP-D4_kJ_per_mol": 61.9}, "rates": [{"celsius": 25, "barrier_by_ωB97M-V_kJ_per_mol": 49.0, "log10_of_the_rate_per_second_with_1_mol_per_L_of_etchant": {"ωB97M-V": 4.2, "PBE0-D3(BJ)": 2.9, "r²SCAN-D4": 3.3, "LC-ωPBE-D3(BJ)": 2.3, "CCSD(T)": 2.0, "ωB97M-V in C-PCM": 3.6}, "log10_of_the_dilute_rate_constant_from_the_separate_reactants_by_ωB97M-V_L_per_mol_s": 6.9}, {"celsius": 80, "barrier_by_ωB97M-V_kJ_per_mol": 50.5, "log10_of_the_rate_per_second_with_1_mol_per_L_of_etchant": {"ωB97M-V": 5.4, "PBE0-D3(BJ)": 4.3, "r²SCAN-D4": 4.7, "LC-ωPBE-D3(BJ)": 3.9, "CCSD(T)": 3.5, "ωB97M-V in C-PCM": 4.9}}], "net_reaction": {"about": "That bond's reaction with the neutral reagent, between separate molecules in the continuum with no explicit water, each at 1 mol/L but for water, which is pure. Against eight measured equilibria, ωB97M-V's net reactions are 28 kJ/mol (109%) too favourable for the four in which HF replaces a borate's OH, and 6 (47%) off on average for the rest.", "smiles": "O + O[Si]([SiH3])([SiH3])[SiH3] >> O[Si](O)([SiH3])[SiH3] + [SiH4]", "free_energy_at_25_C_kJ_per_mol": {"ωB97M-V": -99.7, "PBE0-D3(BJ)": -76.8, "r²SCAN-D4": -91.1, "LC-ωPBE-D3(BJ)": -84.8, "CCSD(T)": -93.1, "ωB97M-V in C-PCM": -104.0}, "energy_without_thermal_terms_by_ωB97M-V_kJ_per_mol": -84.3}, "other_saddles_or_held_points": {"about": "These are the structures' own B3LYP-D4 energies, with no thermal terms, above the reactants' complex. None is on the paths above.", "list": [{"between": ["the reactants' complex", "intermediate 2"], "is_a_saddle": true, "energy_kJ_per_mol": 83.5, "changing_bonds_ang": ["Si–Si 2.39", "Si–O 2.50", "O–H 1.46", "O–H 1.06"]}]}, "starts_in_the_search": 10057, "series": ["Si–SiH₃, with OH or SiH₃ on the centre, in which what changes is the number of SiH₃ groups on the centre", "Si(OH)–SiH₃, with SiH₃ or GeH₃ on the centre, in which what changes is the number of GeH₃ groups on the centre", "M(OH) with three M′H₃ groups, one of which leaves, in which what changes is the elements M and M′", "Si(SiH₃)(OH)R–SiH₃, in which what changes is the group R on the centre", "Si(SiH₃)₂(OH)–SiH₃ with each etchant"], "structures_ang": {"the separate cluster": ["O 1.769 0.957 -0.796", "Si 0.400 0.199 -0.180", "Si 0.738 -2.098 -0.523", "Si 0.139 0.630 2.121", "Si -1.545 0.896 -1.312", "H 1.812 1.925 -0.749", "H 1.955 -2.570 0.191", "H -0.440 -2.839 0.001", "H 0.890 -2.403 -1.970", "H 1.317 0.153 2.893", "H -0.026 2.088 2.373", "H -1.073 -0.075 2.619", "H -1.761 2.358 -1.143", "H -2.724 0.178 -0.758", "H -1.449 0.602 -2.767"], "the reactants' complex": ["O -0.121 0.519 0.366", "Si 0.556 -0.467 -0.731", "Si -0.856 -0.896 -2.573", "Si 1.118 -2.578 0.164", "Si 2.557 0.401 -1.635", "O 1.155 2.767 0.959", "O -3.240 0.552 2.517", "O -2.545 1.449 -0.058", "O -0.610 -0.410 2.778", "H 1.964 2.494 1.414", "H -0.196 -1.821 -3.538", "H -2.140 -1.528 -2.156", "H -1.200 0.350 -3.316", "H 2.087 -2.464 1.291", "H -0.076 -3.305 0.683", "H 1.747 -3.441 -0.877", "H 3.141 -0.550 -2.624", "H 2.338 1.696 -2.340", "H 3.588 0.640 -0.585", "H 0.683 1.909 0.746", "H -3.110 0.927 1.617", "H -2.349 0.197 2.734", "H -2.470 2.409 -0.161", "H -1.600 1.126 0.072", "H -0.041 0.079 3.390", "H -0.380 -0.053 1.865"], "saddle 1": ["O -2.578 2.525 0.316", "Si -1.406 1.294 0.468", "Si -2.449 -0.602 1.381", "Si -0.741 0.968 -1.757", "Si 0.331 2.095 1.828", "O 0.181 -2.929 -0.946", "O 2.439 -1.974 -2.374", "O 2.690 -0.378 -0.319", "O 0.455 -0.681 0.595", "H -2.996 2.832 1.135", "H -3.842 -0.276 1.809", "H -1.738 -1.115 2.584", "H -2.550 -1.712 0.397", "H 0.706 1.238 -1.951", "H -1.489 1.903 -2.646", "H -1.025 -0.411 -2.229", "H 0.604 1.202 2.986", "H -0.020 3.434 2.390", "H 1.598 2.267 1.068", "H 0.183 -2.143 -0.342", "H 0.949 -2.745 -1.528", "H 3.216 -2.551 -2.383", "H 2.592 -1.330 -1.602", "H 2.788 0.550 -0.575", "H 0.579 -0.958 1.514", "H 1.524 -0.501 0.179"], "intermediate 1": ["O 1.409 0.362 0.297", "Si 0.001 -0.587 0.367", "Si -1.608 -0.384 2.081", "Si -0.387 -2.405 -1.088", "Si 1.360 -2.080 1.841", "O -0.830 0.645 -0.738", "O 1.647 2.894 -1.183", "O 0.376 1.234 -3.076", "O -0.850 3.213 0.093", "H 1.387 1.188 -0.228", "H -2.933 0.200 1.701", "H -1.896 -1.707 2.710", "H -1.086 0.488 3.178", "H -1.471 -2.242 -2.107", "H -0.706 -3.650 -0.329", "H 0.852 -2.705 -1.869", "H 2.601 -2.634 1.192", "H 1.901 -1.407 3.074", "H 0.686 -3.307 2.389", "H -1.745 0.389 -0.928", "H 1.308 2.419 -1.973", "H 0.831 3.194 -0.726", "H -0.098 0.942 -2.250", "H 0.931 0.480 -3.324", "H -0.771 3.210 1.058", "H -0.910 2.252 -0.162"], "saddle 2": ["O -1.610 0.642 -0.709", "Si -0.098 -0.101 -0.644", "Si -0.385 -2.371 -0.060", "Si 1.028 0.177 -2.699", "Si 3.451 -0.855 0.163", "O 0.608 0.765 0.587", "O -0.957 1.665 2.727", "O -3.112 0.175 1.667", "O -1.840 3.261 0.472", "H -2.172 0.448 -1.476", "H 0.624 -3.235 -0.725", "H -1.735 -2.842 -0.483", "H -0.278 -2.561 1.412", "H 0.047 0.170 -3.823", "H 1.993 -0.928 -2.931", "H 1.759 1.472 -2.737", "H 4.440 -1.067 1.306", "H 3.456 -2.283 -0.368", "H 4.436 -0.269 -0.843", "H 1.547 0.404 0.680", "H -1.745 1.107 2.547", "H -0.304 1.336 2.071", "H -3.101 -0.782 1.818", "H -2.691 0.295 0.789", "H -1.806 2.458 -0.084", "H -1.554 2.919 1.344"], "intermediate 2": ["O -0.316 -1.033 -1.815", "Si -0.998 0.278 -1.069", "Si -2.991 0.695 -2.240", "Si 0.503 2.099 -1.141", "Si 0.628 1.293 2.630", "O -1.401 -0.060 0.507", "O -0.806 -2.617 1.394", "O 2.237 -1.556 -1.182", "O 1.884 -1.974 1.479", "H 0.638 -1.238 -1.607", "H -3.707 1.857 -1.645", "H -2.720 1.006 -3.670", "H -3.902 -0.483 -2.189", "H -0.047 3.303 -0.463", "H 1.827 1.778 -0.544", "H 0.738 2.461 -2.569", "H 1.199 2.695 2.469", "H 1.971 0.558 2.684", "H 0.389 1.338 4.135", "H -0.805 0.394 1.221", "H -0.979 -3.254 0.684", "H -1.116 -1.751 1.039", "H 2.178 -1.690 -0.199", "H 2.776 -0.758 -1.296", "H 1.887 -1.095 1.901", "H 0.933 -2.245 1.484"], "saddle 3": ["O -0.319 -1.017 -1.910", "Si -0.991 0.260 -1.083", "Si -2.992 0.726 -2.229", "Si 0.502 2.093 -1.203", "Si 0.572 1.178 2.552", "O -1.319 -0.090 0.482", "O -0.750 -2.604 1.283", "O 2.257 -1.547 -1.298", "O 1.944 -2.090 1.353", "H 0.634 -1.226 -1.715", "H -3.709 1.863 -1.587", "H -2.749 1.098 -3.651", "H -3.912 -0.447 -2.222", "H -0.040 3.304 -0.525", "H 1.836 1.798 -0.610", "H 0.733 2.458 -2.631", "H 0.186 1.144 4.015", "H 1.018 2.616 2.408", "H 1.925 0.489 2.622", "H -0.602 0.435 1.298", "H -1.041 -1.698 0.994", "H -1.150 -2.733 2.156", "H 2.206 -1.726 -0.322", "H 2.777 -0.733 -1.377", "H 2.006 -1.236 1.816", "H 0.979 -2.314 1.383"], "the products' complex": ["O -0.886 0.587 1.034", "Si -0.413 -0.903 0.433", "Si -2.399 -1.756 -0.526", "Si 0.222 -2.220 2.299", "Si -0.644 2.772 -1.590", "O 2.822 0.619 0.138", "O 1.315 1.951 1.972", "O 0.800 -0.841 -0.615", "O 0.255 -0.971 -3.184", "H -0.156 1.125 1.428", "H -3.488 -1.907 0.483", "H -2.930 -0.882 -1.612", "H -2.175 -3.106 -1.120", "H 0.591 -3.613 1.910", "H -0.846 -2.338 3.335", "H 1.417 -1.640 2.984", "H -1.319 1.551 -2.088", "H -0.609 3.778 -2.685", "H -1.398 3.341 -0.448", "H 3.486 0.024 0.517", "H 1.556 1.659 2.864", "H 1.961 1.497 1.368", "H 0.456 -0.902 -2.199", "H 2.067 0.016 -0.174", "H 0.744 2.462 -1.182", "H -0.428 -0.303 -3.340"]}, "run_times": ["search by a learned potential (OrbMol-v2) plus a model of solvation (26 atoms): 793 s on 32 vCPUs (AMD EPYC).", "convergence of saddles, with the descents to their ends, by B3LYP-D4 in C-PCM water, in PySCF, 5 runs (26 atoms): 482 to 1,170 s each on 8 vCPUs (AMD EPYC).", "relaxation of the lowest candidates by B3LYP-D4 in C-PCM water, in PySCF, 4 runs (26 atoms): 330 to 653 s each on 8 vCPUs (AMD EPYC).", "vibrations by B3LYP-D4 in C-PCM water, in PySCF, 8 runs (15 to 26 atoms): 125 to 1,053 s each on 16 vCPUs (AMD EPYC, Intel Xeon).", "search by a learned potential (OrbMol-v2) plus a model of solvation, 3 runs (11 to 15 atoms): 21 to 298 s each on 16 vCPUs (AMD EPYC).", "relaxation of the lowest candidates by B3LYP-D4 in C-PCM water, in PySCF, 5 runs (3 to 15 atoms): 15 to 108 s each on 4 vCPUs (AMD EPYC).", "vibrations by B3LYP-D4 in C-PCM water, in PySCF, 4 runs (3 to 13 atoms): 7 to 368 s each on 4 vCPUs (AMD EPYC).", "search by a learned potential (OrbMol-v2) plus a model of solvation, 2 runs (3 to 5 atoms): 10 to 16 s each on 4 vCPUs (AMD EPYC).", "def2-TZVPD single points in PySCF, in four functionals in SMD water, and in ωB97M-V also in C-PCM and a vacuum, 12 runs (3 to 26 atoms): 18 to 745 s each on 4 vCPUs (AMD EPYC, Intel Xeon)."]}